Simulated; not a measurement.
{"formula": "HfZr3Rh2", "space_group": "P4mm", "property": "orbital make-up of the electronic states", "method": {"name": "r²SCAN, with Löwdin's projections of the states", "program": "our DFT code", "known_error": "In our tests on 61 crystals, our DFT code and VASP agreed within 0.05 eV on a centre and 1 point on a share nine times in ten, but another choice of orbitals often changes a share by 10 to 60% of itself, and typically moves a centre by 0.1 eV, or by 0.3 for an early metal's d and 0.7 for a metal's p."}, "notes": ["Our DFT code projects the states on free atoms' orbitals, made orthogonal by Löwdin's method, and our own script averages over energy, so counts and shares are approximate.", "A shell's centre is the mean energy of the middle 80% of its filled states, over all its element's atoms, and its marks are the means around their 10% and 90% points. Its count includes its share of the bonds, so a formally empty shell has one too.", "Energies are from the Fermi level, and states are counted down to −12 eV, or −17 for Hf 5d and Zr 4d. A shell may have gaps between its marks, so its centre is a mean and needn't be a level. Weight in a distant band can pull a mark far out, and the centre too.", "Densities of states are of both spins, and are converged to about 5%, except beside narrow peaks and in dips. Those at the Fermi level are averaged over about 0.1 eV, so beside a steep edge they take in its tail.", "The rest of the states lies in shells that aren't named, such as most elements' outer s, or in no orbital, as between the atoms. Most metals' empty p shells aren't projected on, so their neighbours' counts and shares take in part of that weight.", "These states are calculated without spin–orbit coupling, which would split Hf 5d."], "structure": {"cell": {"a": 3.288, "c": 10.595}, "sites": [["Hf", "1a", 0, 0, 0], ["Zr", "1a", 0, 0, 0.3073], ["Zr", "1b", 0.5, 0.5, 0.4998], ["Zr", "1b", 0.5, 0.5, 0.8104], ["Rh", "1a", 0, 0, 0.6534], ["Rh", "1b", 0.5, 0.5, 0.1505]], "relaxed_in": "r²SCAN", "starting_structure": "a calculated one from the Open Quantum Materials Database"}, "values": {"filled_shells": {"Hf 5d": {"electrons_per_atom": 2.9, "centre_eV": -1.99, "lower_mark_eV": -4.1, "upper_mark_eV": -0.4}, "Zr 4d": {"electrons_per_atom": 3.0, "centre_eV": -1.86, "lower_mark_eV": -3.9, "upper_mark_eV": -0.4}, "Rh 4d": {"electrons_per_atom": 8.3, "centre_eV": -3.07, "lower_mark_eV": -4.1, "upper_mark_eV": -1.4}}, "states_at_the_fermi_level_per_eV_per_atom": 0.7, "mean_states_per_eV_per_atom_in_ranges_from_the_fermi_level": {"−1.5 to 0 eV": 0.96, "−0.3 to 0 eV": 0.73, "0 to 0.3 eV": 0.7, "0 to 1.5 eV": 0.86}, "shares_at_the_fermi_level_percent": {"Zr 4d": 43, "Rh 4d": 27, "Hf 5d": 14, "the rest": 17}, "states_at_the_fermi_level_per_eV_per_atom_of_its_element": {"Hf 5d": 0.57, "Zr 4d": 0.6, "Rh 4d": 0.57}}, "ground_state": {"method": "r²SCAN", "program": "our DFT code", "energy_above_hull_meV_per_atom": 14, "magnetic_order": "none"}, "notes_on_the_results": {"notes": ["Within 1.5 eV of the Fermi level the density of states, per eV and atom and averaged over about 0.1 eV, is highest (1.94) at −0.75 eV. It stays above half of that from −0.93 to −0.43 eV. Within 1.5 eV of the Fermi level it is lowest (0.50) at +0.55 eV."]}, "run_times": {"this_property": ["Our DFT code, r²SCAN single point with density of states (6 atoms, 484 k-points, 2,800-point k-mesh for the density of states): 74 s on 4 vCPUs (AMD EPYC)."]}}